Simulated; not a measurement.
{"formula": "CoIr3", "space_group": "Pmmn", "property": "magnetocrystalline anisotropy and orbital moments", "method": {"name": "r²SCAN with spin–orbit coupling, in the projected form, by second variation, summed by tetrahedra", "program": "dft", "known_error": "On 20 ferromagnetic metals in our tests, given their measured structures and orders, it had the measured easy direction for 16 and the anisotropy constant within a factor of two for 10, but another order can reverse its sign. r²SCAN has no unique form for spins that can tilt. On 60 random magnets with small cells, in the DFT code but with smearing, older PAW data and coarser k-meshes, the spin–orbit part in its multicollinear form, which we trust less, differed from the projected form's by a median of 21%, and had the other sign for 6. In the projected form, second variation came within 10% of self-consistent runs for 56 of the 58 of those that had both."}, "notes": ["The anisotropy field is 2K/M, the magnetic hardness is √(K/μ₀M²), and the bound on the energy product is for a coercivity as large as that field.", "With so heavy an element, second variation can be a third off a self-consistent result.", "The anisotropy is for 0 K, and includes the dipolar energy. We haven't tested the orbital moments against measurements.", "An element's sites are numbered as they come in the structure.", "The remaining notes are on the crystal's structure and ground state.", "r²SCAN puts the magnetic metals Cr, Fe and Co too low in energy beside many of their compounds, so one that has been made can seem unstable, most of all where that element is among its competing phases.", "r²SCAN can give a metal moments that are too large, or that the real one lacks, and can choose the wrong order."], "caution": "The crystal's structure or ground state is in some doubt; see the notes after the results.", "structure": {"origin_choice": 2, "cell": {"a": 4.32, "b": 5.397, "c": 4.643}, "sites": [["Co", "2a", 0.25, 0.25, 0.1697], ["Ir", "2b", 0.25, 0.75, 0.161], ["Ir", "4e", 0.25, 0.5016, 0.669]], "relaxed_in": "r²SCAN", "starting_structure": "a calculated one from the Alexandria database"}, "values": {"anisotropy_constant_MJ_per_m3": 5.86, "anisotropy_energy_meV_per_magnetic_atom": 2.0, "easy_axis": "a", "hard_axis": "c", "direction_is_clear_of_the_k_point_error": true, "anisotropy_field_T": 23, "magnetic_hardness_parameter": 4.32, "bound_on_the_energy_product_kJ_per_m3": 79, "spin_magnetisation_T": 0.63, "orbital_moments_μB": {"spins along a": {"Co": 0.075, "Ir1": 0.021, "Ir2": 0.043}, "spins along b": {"Co": 0.05, "Ir1": 0.01, "Ir2": 0.035}}}, "ground_state": {"method": "r²SCAN", "program": "dft", "energy_above_hull_meV_per_atom": 36, "magnetic_order": "ferromagnetic"}, "notes_on_the_results": {"notes": ["Spin–orbit coupling is added to the collinear state by second variation. In r²SCAN the spin moments within atomic spheres are Co 2.09, Ir1 0.27, Ir2 0.35 μB. The magnetic atoms are taken to be those of Co.", "The easiest direction is a. Spins along b cost 1.98 meV per magnetic atom more, and along c, the hardest, 2.81. The barrier between the first two is K = 5.86 MJ/m³, to within about 0.37 from the k-points and how they are summed.", "In meV per magnetic atom, the energy along b less that along a is made of +2.03 from spin–orbit coupling in second variation with smearing, −0.05 from removing the smearing and +0.00 from the dipolar fields between the atoms (without a sample's shape). Half the change in each element's spin–orbit energy is Co +0.28, Ir +1.68. That splits what two elements cause together equally between them, and would add up to the first part if second order were exact.", "Orbital moments are means over a site's atoms, projected on orthogonalised (Löwdin) atomic orbitals, in second variation, and positive where parallel to the atom's spin.", "The dipolar part is summed over the spin density of the run without spin–orbit coupling. It leaves out each atom's field on itself, taking an atom to be all the points that lie nearest to it.", "In its projected form, r²SCAN sees the spin density only along the direction that is being tested, so a tilt of the spins away from that direction has no exchange field.", "The finest k-mesh has 11,664 points. The directions' energies are summed on it by tetrahedra, which have no smearing but converge more slowly with the k-mesh. The density, the spin and orbital moments and the elements' shares have a Gaussian smearing of 0.1 eV. The PAW data and the cutoff, of 627 eV, are the defaults of the DFT code.", "The remaining notes are on the crystal's structure and ground state.", "Another structure of this formula, one built by analogy with a form of NiIr₃, in space group I4/mmm, lies 34 meV per atom below the crystal."]}, "run_times": {"this_property": ["r²SCAN single point (8 atoms, 432 k-points, spin-polarised): 18 s on 8 vCPUs (Intel Xeon).", "NumPy and SciPy, dipolar sum over the spin density: 2 s on 8 vCPUs (Intel Xeon).", "r²SCAN single point with force-theorem magnetic anisotropy, continued from the converged state, 2 runs (8 atoms, 432 k-points, spin-polarised): 2.5 min (3,456-point k-mesh for the non-self-consistent bands) and 5.4 min (11,664-point k-mesh for the non-self-consistent bands) on 8 vCPUs (Intel Xeon).", "Together these used 66 vCPU-minutes."]}}